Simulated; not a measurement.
{"formula": "K2NaCrH6", "space_group": "Fm-3m", "property": "altermagnetism and spin splitting", "method": {"name": "r²SCAN", "program": "dft", "known_error": "Its classing of a given order agreed with a second analysis for all 137 antiferromagnets in our tests, so it is as sure as the calculated order and structure."}, "notes": ["The remaining notes are on the crystal's structure and ground state.", "r²SCAN can choose the wrong magnetic order, or give one to a crystal that really has none."], "caution": "The crystal's structure or ground state is in some doubt; see the notes after the results.", "structure": {"cell": {"a": 8.108}, "sites": [["K", "8c", 0.25, 0.25, 0.25], ["Na", "4a", 0, 0, 0], ["Cr", "4b", 0.5, 0.5, 0.5], ["H", "24e", 0.2842, 0, 0]], "relaxed_in": "r²SCAN", "starting_structure": "a calculated one from the Alexandria database"}, "values": {"is_altermagnet": false, "largest_spin_moment_within_a_sphere_μB": 2.18}, "ground_state": {"method": "r²SCAN", "program": "dft", "energy_above_hull_meV_per_atom": 0, "magnetic_order": "antiferromagnetic"}, "notes_on_the_results": {"notes": ["In the calculated order, spins are opposed in 2/3 of the Cr–Cr pairs at 5.73 Å and in none at 8.11 Å. The real crystal's pattern can be another.", "It isn't an altermagnet, since a translation takes one spin's atoms to the other's, which makes the two spins' bands the same at every k-point. None of the orders that were searched is one.", "The remaining notes are on the crystal's structure and ground state.", "Without a U, the gap in r²SCAN of a compound with moments on an open d shell can be several times too narrow."]}}